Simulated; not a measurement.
{"formula": "HgZnS2", "space_group": "I-42d", "property": "lattice thermal conductivity", "of": {"temperature_K": 600}, "method": {"name": "the phonons' Boltzmann equation with three-phonon, four-phonon and isotope scattering, and wave-like tunnelling between branches, on forces from r²SCAN", "program": "The DFT code, phono3py 4.13 and FourPhonon 1.3, with our own scripts for the force constants", "known_error": "In our tests near 300 K, some in PBEsol, crystals that were too anharmonic for this method or had imaginary modes came out at 0.3 to 4 times the measured value."}, "notes": ["Hg and Zn are ordered here on sites with like surroundings, over which a real sample may mix them at random. The conductivity is the ordered model's. Scattering by disorder is left out, so the disordered alloy's may be several times lower, above all where it mixes unlike masses.", "Wavevectors q are in the reciprocal axes of the conventional cell.", "The values leave out spin–orbit coupling."], "caution": "Some of these results are doubtful; see the notes after them.", "structure": {"cell": {"a": 5.684, "c": 11.142}, "sites": [["Hg", "4a", 0, 0, 0], ["Zn", "4b", 0, 0, 0.5], ["S", "8d", 0.2844, 0.25, 0.125]], "relaxed_in": "r²SCAN", "starting_structure": "a calculated one from the Alexandria database"}, "values": {"conductivity_W_per_m_K": null}, "ground_state": {"method": "r²SCAN", "program": "dft", "energy_above_hull_meV_per_atom": 22, "magnetic_order": "none"}, "notes_on_the_results": {"notes": ["The conductivity isn't settled, since in displacements as large as thermal motion's at 600 K the cubic forces are 33.9% of the harmonic ones, and we trust force constants of the lattice at rest only up to 30%. Its phonons' widths are on average 7.8% of their frequencies. The fitted force constants give no imaginary phonon.", "The solution itself came to 0.59 W/(m K), as a mean over directions. That and the figures below may be far off, and count as no values. In our tests, crystals that were too anharmonic mostly came out at 0.4 to 0.9 times their measured conductivities, but CuI at 4 times. The force constants were fitted to the forces in 140 randomly displaced supercells, with Born charges found by perturbation theory with r²SCAN.", "By direction, the solution came to 0.56 W/(m K) in the plane of a and b, and 0.66 along c.", "The heat capacity is 1.80 MJ/(m³ K). In displacements as large as classical thermal motion's, the cubic forces are 34% of the harmonic ones. The strongest bonds set that figure, which says little of a loosely held atom. Over all the modes, most of which carry little heat, the phonons' widths are on average 7.8% of their frequencies, and would be 4.8% without four-phonon scattering. Four-phonon collisions make 43% of the scattering of those that carry the heat.", "Half of the heat is carried by phonons below 31 cm⁻¹, and nine tenths below 119, in a spectrum that reaches 329 and whose widest gap runs from 169 to 212. Half is carried by free paths of over 5.1 nm, in modes that hold 0.81% of the heat capacity. Half is carried by phonons that are faster than 1.7 km/s, and half by those that live longer than 3.0 ps. These medians follow whichever modes still carry the heat, so more scattering can raise them.", "By frequency, in steps of 20 cm⁻¹ from zero, the shares of the heat are 29, 25, 12, 3, 8, 14, 4 and 2%, with 4% above 160. By branch, counted from the lowest at each wavevector, the first 6 carry 20, 19, 13, 3, 5 and 5%, and the other 18 together 35%.", "These are the 8 modes with the largest shares of the heat on this mesh of 1,210 wavevectors, each with its number of equivalent wavevectors, its frequency, speed and lifetime, and their joint share: branch 2 at q = (1/11, 0, 0), ×4, 11 cm⁻¹, 2.0 km/s, 38 ps, 4.5%; branch 3 at q = (0, 0, 1/5), ×2, 21 cm⁻¹, 3.2 km/s, 24 ps, 4.5%; branch 3 at q = (1/11, 0, 0), ×4, 20 cm⁻¹, 3.7 km/s, 10 ps, 4.2%; branch 1 at q = (1/11, 0, 1/5), ×8, 12 cm⁻¹, 1.4 km/s, 37 ps, 3.8%; branch 1 at q = (1/11, 0, 0), ×4, 10 cm⁻¹, 1.7 km/s, 39 ps, 3.5%; branch 3 at q = (1/11, 0, 1/5), ×8, 30 cm⁻¹, 2.9 km/s, 6.2 ps, 2.9%; branch 2 at q = (0, 0, 1/5), ×2, 12 cm⁻¹, 1.9 km/s, 43 ps, 2.9%; branch 1 at q = (0, 0, 1/5), ×2, 12 cm⁻¹, 1.9 km/s, 43 ps, 2.9%. The modes nearest Γ also stand for the longer waves that the mesh misses, so their shares, and those of the lowest frequencies, depend on the mesh. The four-phonon rates are sampled at random, so the lifetime and share of a mode that is scattered mostly that way can be far off.", "It would be 90% higher without four-phonon scattering, the same with one isotope of each element, and the same by relaxation times. The rise without four-phonon scattering is more than those collisions' share suggests, partly since it rests on modes with little other scattering, which are sampled coarsely. Tunnelling between modes gives 27% of it, or 0.16 W/(m K), which is left out of the shares of the heat above. Our own correction for the longest sound waves, which phono3py's mesh samples poorly, gives 11% of the conductivity. In grains of 100 nm, whose walls scatter every phonon, it is 0.52 W/(m K), or 88% as much. That includes 0.16 W/(m K) of tunnelling, which was calculated again with the walls' scattering added to the modes' widths. Of the heat in those grains, tunnelling aside, half is carried below 46 cm⁻¹ and nine tenths below 135, and the lowest three branches carry 42%. With tunnelling, the conductivity within such a grain is 0.50 W/(m K) along a, 0.50 along b and 0.55 along c. Tunnelling isn't calculated again for the mean values without four-phonon scattering and with one isotope of each element, but is held at 0.16 W/(m K).", "By the fitted force constants, the lowest optical mode at Γ is 36 cm⁻¹, moving the atoms mostly perpendicular to c, with 88% of its kinetic energy on Hg; and the lowest mode of the waves that double the cell, at q = (1/2, 1/2, 0), is 27 cm⁻¹, with 92% of its kinetic energy on Hg. Under 40 cm⁻¹ the fit can be off by tens of cm⁻¹, and can hide a weak instability. A mode can be low because its atoms are heavy, so these shares needn't show which atom is held most loosely.", "At 600 K its phonons are strongly damped. Heat then also shifts their frequencies, which is left out, and can change the value by a third or more.", "A separate calculation of its harmonic spectrum, by frozen waves, found no imaginary mode at its own wavevectors.", "The remaining notes are on the crystal's structure and ground state.", "Without spin–orbit coupling, a narrow gap in r²SCAN of a compound of Sb, Te, Hg or Tl can be too wide as well as too narrow."]}, "run_times": {"this_property": ["Drawing of randomly displaced supercells: 2 s on 4 vCPUs (Intel Xeon).", "r²SCAN single point, 54 runs: from 7 s (40 atoms, 2×2×2 k-mesh) to 19 s (40 atoms, 12 k-points) on 16 vCPUs (AMD EPYC), summing to 9.2 min.", "r²SCAN single point, 90 runs: from 12 s (24 atoms, 12 k-points) to 39 s (32 atoms, 12 k-points) on 4 vCPUs, summing to 32 min.", "r²SCAN DFPT permittivity and Born charges with their ground state (8 atoms, 147 k-points, 8×8×8 k-mesh for the density and further k-points of its own for the field's response): 31 s on 16 vCPUs (AMD EPYC).", "phono3py and FourPhonon, phonon Boltzmann transport with three-phonon scattering and randomly sampled four-phonon processes, after a fit of force constants to given forces (8 atoms, 1,210 three-phonon q-points): 2.7 min on 16 vCPUs (AMD EPYC).", "Together these used 5.5 vCPU-hours."]}}